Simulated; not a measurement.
{"formula": "AlNbO4", "space_group": "C2/m", "property": "point defect", "of": {"defect": "O vacancy", "site": ["O", "4i", 0.1409, 0, 0.0265]}, "method": {"name": "DD-RSH-CAM supercell at one k-point, with the atoms held where r²SCAN left them after a search in PBEsol, and corrected for its size", "program": "VASP 6.6.1, with our DFT code for the band gap and the permittivities, and pydefect 0.10.1 for the correction", "known_error": "Seven anion vacancies' levels were 0.2 eV from measured ones on average."}, "notes": ["The remaining notes are on the crystal's structure and ground state.", "In a wide-gap oxide of Ti, V, Nb, Ta, Mo or W, the gap in r²SCAN is typically 0 to 15% below the measured edge of absorption, by our tests."], "caution": "Some of these results are doubtful; see the notes after them.", "structure": {"cell": {"a": 12.135, "b": 3.766, "c": 6.482, "beta": 107.77}, "sites": [["Al", "4i", 0.2021, 0, 0.3235], ["Nb", "4i", 0.1047, 0, 0.7369], ["O", "4i", 0.0572, 0, 0.3624], ["O", "4i", 0.1409, 0, 0.0265], ["O", "4i", 0.2631, 0, 0.6418], ["O", "4i", 0.3575, 0, 0.2964]], "relaxed_in": "r²SCAN", "starting_structure": "a calculated one from the Materials Project"}, "values": {"host_band_gap_eV": 6.64, "stable_charges": [2, 1, 0, -1], "further_charges_may_be_stable": true, "transition_levels": [{"charges": "+2/+1", "above_valence_band_eV": 4.97, "below_conduction_band_eV": 1.68}, {"charges": "+1/0", "above_valence_band_eV": 5.36, "below_conduction_band_eV": 1.29}, {"charges": "0/-1", "above_valence_band_eV": 5.69, "below_conduction_band_eV": 0.96}]}, "ground_state": {"method": "r²SCAN", "program": "our DFT code", "energy_above_hull_meV_per_atom": 0, "magnetic_order": "none"}, "notes_on_the_results": {"notes": ["Charges from +2 to −2 were calculated, in a supercell of 96 atoms whose images lie 9.9 Å apart. There, at one mean-value k-point, away from Γ, VASP relaxed 14 defect structures with PBEsol, and then, with r²SCAN, the best at each charge that the defect held. A relaxation stops, often at its first step in the second functional, once it is predicted to gain under 4 meV more in the first or 8 meV in the second, and that gain is counted. One that runs out of steps may have up to 50 meV left. The size correction (after Kumagai and Oba) uses a static permittivity of 9.6 to 15.5 by axis. Of three sites it is on the one that is lowest at a charge of +2, by 0.13 and 0.97 eV in PBEsol. Its other charges were started only there, and on another site its levels may differ. Of the four sites that O has, only three were calculated.", "VASP then ran DD-RSH-CAM on five of the defect's structures and on the perfect cell, with the atoms held. Those are the states that were stable in r²SCAN or might become so, and the hybrid hasn't tested any other charge. The valence-band top is the perfect cell's highest level, moved by r²SCAN's step from its k-point to the true top, and the gap of 6.6 eV is DD-RSH-CAM's by our DFT code. DD-RSH-CAM's share of exact exchange falls from 100% at short range to 26% at long range, which is the inverse of the crystal's electronic permittivity, and is half way between at 0.3 Å. Where a band edge is made of d levels whose shell isn't full, DD-RSH-CAM's gap can be far too wide: by 1 to 3 eV in the monoxides from MnO to NiO (Liu et al., 2020, J. Phys.: Condens. Matter 32, 015502). In our tests it is 0.7 eV too wide in TiO₂, whose shell is empty, and in LiCoO₂, whose cobalt has no moment, it is 6.5 eV where HSE06 gives 4.2.", "As the Fermi level rises through the gap, the defect's charge seems to go from +2 to +1, then 0, then −1. (+2/+1) lies 4.97 eV above the valence-band top and 1.68 eV below the conduction-band bottom. (+1/0) lies 5.36 eV above the valence-band top and 1.29 eV below the conduction-band bottom. (0/−1) lies 5.69 eV above the valence-band top and 0.96 eV below the conduction-band bottom.", "Counting from the valence-band top, the study from r²SCAN's energies, in HSE06's gap of 5.1 eV, has (+2/+1) at 3.87 eV; (+1/0) at 4.21 eV; (0/−1) at 4.59 eV. That puts (+2/+1) 1.25 eV, (+1/0) 0.90 eV and (0/−1) 0.53 eV below HSE06's conduction-band bottom.", "At a charge of +2, its nearest Nb (at first 1.79 Å away) moves about 0.4 Å outwards, and its nearest Al (at first 1.84 Å away) moves about 0.25 Å outwards. At a charge of +1, with one unpaired electron and 74% of the atoms' spin on one Nb, its nearest Nb (at first 1.79 Å away) moves about 0.05 Å outwards, and its nearest Al (at first 1.84 Å away) moves about 0.15 Å outwards. At a charge of 0, its nearest Nb (at first 1.79 Å away) moves about 0.2 Å inwards, and its nearest Al (at first 1.84 Å away) moves about 0.2 Å inwards. At a charge of −1, with one unpaired electron and 74% of the atoms' spin on one Nb, its nearest Nb (at first 1.79 Å away) moves about 0.2 Å inwards, and its nearest Al (at first 1.84 Å away) moves about 0.3 Å inwards.", "At a charge of −1, DD-RSH-CAM leaves a force of 1.4 eV/Å, net of any in the perfect cell, on an atom, so that state might gain up to some tenths of an eV by relaxing.", "The study in r²SCAN has these doubts, which the hybrid hasn't tested. A separate search, for the crystal's neutral vacancies, which our DFT code relaxed from a learned potential's guesses, found this defect lower, with a formation energy at the valence-band top of 2.22 eV at a charge of 0, though perhaps on another site. So a stable charge or a level may be missing or wrong here.", "In the study in r²SCAN, the last electron at a charge of −1 is bound hardly more deeply, if at all, than one that traps itself in the perfect crystal, which gains 0.38 eV with its self-interaction avoided. So it may belong or pass to the host, and that charge may not be stable."]}, "run_times": {"this_property": ["Our DFT code, r²SCAN DFPT permittivity and Born charges with their ground state (12 atoms, 72 k-points, further k-points of its own for the field's response): 9 s on 16 vCPUs (AMD EPYC).", "Our DFT code, RPA@r²SCAN dielectric matrix at one q-point with its ground state (12 atoms, 6 k-points, 1,266 empty bands, 150 eV screening cutoff): 16 s on 16 vCPUs (AMD EPYC).", "Our DFT code, DD-RSH-CAM single point (12 atoms, 36 k-points): 15 s on 16 vCPUs (AMD EPYC).", "Our DFT code, DD-RSH-CAM's screened stand-in single point with band energies (12 atoms, 36 k-points, bands at 6 k-points): 38 s on 16 vCPUs (AMD EPYC).", "Our DFT code, r²SCAN single point (12 atoms, 72 k-points): 6 s on 4 vCPUs (AMD EPYC).", "Our DFT code, HSE06 single point with band energies (12 atoms, 36 k-points, bands at 6 k-points): 28 s on 16 vCPUs (AMD EPYC).", "Our DFT code, r²SCAN single point with band energies (12 atoms, 128 k-points, bands at 4 k-points): 8 s on 4 vCPUs (AMD EPYC).", "Our DFT code, r²SCAN DFPT Γ-point phonons, permittivity and Born charges with their ground state (12 atoms, 72 k-points, further k-points of its own for the field's response): 14 s on 16 vCPUs (AMD EPYC).", "pydefect, finite-size charge corrections, 19 runs: 2 to 3 s each on 4 vCPUs, summing to 45 s.", "Its runs, timed or not, include those on the perfect crystal, and the semilocal search for the defect's structures."]}}